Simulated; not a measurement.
{"formula": "K3MnCrO8", "space_group": "R3m", "property": "point defect", "of": {"defect": "Cr on Mn's site"}, "method": {"name": "r²SCAN supercell at one k-point, searched from several starting structures in PBEsol, corrected for its size, and set against HSE06's band edges", "program": "VASP 6.6.1, with our DFT code for the band edges and the permittivity, and pydefect 0.10.1 for the correction"}, "notes": ["Charges from +1 to −1 were calculated, in a supercell of 52 atoms whose images lie 9.7 Å apart. There, at one mean-value k-point, away from Γ, VASP relaxed twelve defect structures with PBEsol, and then, with r²SCAN, the best at each charge that the defect held. A relaxation stops, often at its first step in the second functional, once it is predicted to gain under 4 meV more in the first or 8 meV in the second, and that gain is counted. One that runs out of steps may have up to 50 meV left. The size correction (after Kumagai and Oba) uses a static permittivity of 5.7 to 8.5 by axis.", "Only the nearest neighbours are listed, so longer bonds may be left out."], "caution": "Some of these results are doubtful; see the notes after them.", "structure": {"cell": {"a": 5.755, "c": 21.16}, "sites": [["K", "3a", 0, 0, 0], ["K", "3a", 0, 0, 0.1935], ["K", "3a", 0, 0, 0.4054], ["Mn", "3a", 0, 0, 0.6066], ["Cr", "3a", 0, 0, 0.7921], ["O", "3a", 0, 0, 0.5316], ["O", "3a", 0, 0, 0.8696], ["O", "9b", 0.1547, 0.8453, 0.7653], ["O", "9b", 0.1821, 0.8179, 0.2984]], "relaxed_in": "r²SCAN", "starting_structure": "a calculated one from the Materials Project"}, "values": {"stable_charges": null, "transition_levels": null, "formation_energy_with_fermi_level_at_valence_band_top_eV": null, "formation_energy_with_fermi_level_in_mid_gap_eV": null}, "ground_state": {"method": "r²SCAN", "program": "our DFT code", "energy_above_hull_meV_per_atom": 8, "magnetic_order": "none"}, "notes_on_the_results": {"notes": ["The band edges are HSE06's, by our DFT code, 2.1 eV apart. Aligned by the mean electrostatic potential, HSE06's valence-band top lies 0.64 eV below r²SCAN's, and its conduction-band bottom 0.37 eV above r²SCAN's, whose gap is 1.04 eV with the supercell's settings. Unless it is said below, a deep level stays put while those edges move, so its depth changes by that edge's shift.", "The defect's levels aren't settled, since at a charge of −1 a run didn't finish or didn't settle, and at a charge of +1 the whole cell rearranged. Started from the same rearrangement, the perfect supercell gains nothing that matters in PBEsol, so the rearrangement is the defect's own, and reaches too far for this cell.", "The study goes on without counting those runs of the defect, so none of the numbers below is settled. That leaves no calculated state at a charge of +1, though one there may be stable. It may lie far lower, so any formation energy below may be far too high, and any charge beyond those that were calculated is a guess. As the Fermi level rises through the gap, the defect's charge goes from 0 to −1. (0/−1) lies 0.88 eV above the valence-band top and 1.17 eV below the conduction-band bottom: its hole traps itself on and around one O (one with 1 Cr and 4 K neighbours). That comes from the closed shell's own orbital, counted from the band edge, which avoids the self-interaction that spreads such a carrier. This level moves with that edge, so HSE06's shift is no part of its depth.", "At a charge of −1, it has 4 O at 1.65 Å, where Mn had 4 O at 1.60 Å. At a charge of 0 the defect has the trapped hole. 43% of its orbital is on one O, with 45% in all on two more O nearby. The first O's bond to Cr, of 1.64 Å, lengthens by 0.02 Å, and its 4 bonds to K, of 2.64 to 3.15 Å, lengthen by between 0.04 and 0.18 Å.", "Formation energy, not settled: 0.89 eV with the Fermi level in mid-gap (1.03 eV at the valence-band top and −0.14 eV at the conduction-band bottom), with chemical potentials, counted from the elements at 0 K, of −8.14 eV for Cr and −6.05 eV for Mn, in equilibrium with solid K₂CrO₄ from the Materials Project, solid KMn₈O₁₆ from the Materials Project and solid K₃Mn₂O₈ from the Materials Project. By these energies the crystal can't form from O₂ at 1000 K and 1 bar (−1.10 eV for O), so, of the growths that its competing phases allow, the one that needs the least of that gas is taken, whether or not it is the best. Where the energy is below zero, the defect would form until it had moved the Fermi level. These energies put the crystal 6 meV per atom above its competing phases of other formulas, which is within the functional's error, so it is taken as level with them, which narrows the chemical potentials' range or fixes them.", "At a charge of 0 the defect can capture an electron from the conduction-band bottom, which frees 1.17 eV. Its luminescence isn't settled, since its levels aren't, so these numbers are only for information. The atoms then move, by 3.1 amu^½ Å in mass-weighted distance, and give 0.68 eV to phonons, so the emission peaks at 0.48 eV. Of that relaxation, 0.35 eV is the correction for the cell's size, mostly for the ions' polarisation beyond it. The motion and its forces are only those within the cell. By the forces that set off that motion, the phonons' mean energy is 63 meV, and so the Huang–Rhys factor is 11. That makes the band 0.49 eV wide at half its height in the cold, and 0.53 eV at 300 K. The two states' parabolas cross 0.09 eV up, which is the classical barrier to capture without light. Any error in HSE06's gap passes into these energies.", "At a charge of +1 and −1 at least one starting structure didn't settle, or rearranged the whole cell, and is left out. Where Cr has a partly filled d or f shell, its levels are less sure, since r²SCAN misplaces such a shell.", "These further numbers aren't settled. A state at a charge of +1 isn't counted, since the whole cell rearranged. If it is counted, then by r²SCAN's own states, at +1 and −1, without the trapped one, (+1/−1) lies 0.62 eV above the valence-band top.", "The remaining notes are on the crystal's structure and ground state.", "At its size, the gap in r²SCAN is typically 20 to 40% too narrow, by our tests, and can be under half the real one."], "on_the_method": {"known_error": "This sort of defect wasn't checked systematically, but donors' levels deeper than 0.1 eV were 0.4 eV from measured ones on average, and anion vacancies' 0.6 eV; formation energies were 0.5 eV off for Schottky and Frenkel pairs, nearly all in halides, and a like calculation of neutral oxygen vacancies was 0.8 eV off."}}, "run_times": {"this_property": ["Our DFT code, r²SCAN single point (13 atoms, 4×4×4 k-mesh): 12 s on 4 vCPUs (Intel Xeon).", "Our DFT code, HSE06 single point with band energies (13 atoms, 108 k-points, bands at 2 k-points): 93 s on 16 vCPUs (Intel Xeon).", "Our DFT code, r²SCAN single point with band energies (13 atoms, 108 k-points, bands at 4 k-points): 18 s on 4 vCPUs (Intel Xeon).", "Our DFT code, r²SCAN DFPT Γ-point phonons, permittivity and Born charges with their ground state (13 atoms, 128 k-points, further k-points of its own for the field's response): 52 s on 16 vCPUs (AMD EPYC).", "pydefect, finite-size charge corrections, 15 runs: 2 to 3 s each on 4 vCPUs, summing to 34 s.", "Its runs, timed or not, include those on the perfect crystal, and any on an element, but not those behind its hull of competing phases."]}}